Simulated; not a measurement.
{"formula": "K3PmSm2O6", "space_group": "C2/m", "property": "refractive index and optical absorption", "method": {"name": "r²SCAN by independent particles, moved to HSE06's gap, without excitons, local fields, phonons or spin–orbit coupling", "program": "our DFT code", "known_error": "We have no test with 4f electrons held in the core, and in our tests on 54 other crystals with direct gaps over 1.2 eV, it missed the refractive index measured below the gap by 3% on average."}, "notes": ["The 4f electrons of Pm and Sm are held in the core, so every transition from or to them is missing, and the real crystal can absorb light below these onsets.", "Coordinates of k are in the reciprocal axes of the conventional cell.", "The remaining notes are on the crystal's structure and ground state.", "Pm and Sm are calculated as trivalent, with their 4f electrons held in the core, so those moments and levels are left out. Their PAW files are pslibrary's, regenerated with an added f projector that was set by agreement with VASP.", "Sm's empty 4f level may really lie below the conduction band, and narrow the gap.", "The gap in r²SCAN is usually too narrow, unless a real 4f level lies inside it."], "values": {"refractive_index_at_long_wavelengths": 1.83, "electronic_permittivity": 3.35, "refractive_index_at_589_nm": 1.86, "refractive_index_at_589_nm_by_polarisation": {"perpendicular to the ab plane": 1.8, "along a": 1.89, "along b": 1.89}, "birefringence_at_long_wavelengths": 0.087, "birefringence_at_589_nm": 0.095, "abbe_number": 38, "onset_of_direct_absorption_at_1_per_μm_eV": 5.36, "onset_above_band_gap_eV": 0.1, "onset_of_direct_absorption_at_10_per_μm_eV": 5.55, "direct_absorption_at_589_nm_per_μm": 0, "efficiency_of_an_ideal_solar_cell_0.5_μm_thick_by_direct_absorption_percent": 0.0}, "structure": {"cell": {"a": 6.182, "b": 10.707, "c": 6.56, "beta": 108.31}, "sites": [["K", "2a", 0, 0, 0], ["K", "4g", 0, 0.333, 0], ["Pm", "2d", 0, 0.5, 0.5], ["Sm", "4h", 0, 0.1667, 0.5], ["O", "4i", 0.2283, 0, 0.6911], ["O", "8j", 0.2313, 0.3323, 0.6909]], "relaxed_in": "r²SCAN", "starting_structure": "a calculated one from the Alexandria database"}, "ground_state": {"method": "r²SCAN", "program": "our DFT code", "energy_above_hull_meV_per_atom": 0, "magnetic_order_without_4f_moments": "none"}, "notes_on_the_results": {"notes": ["Every transition is moved up by 1.03 eV, which makes the least direct gap 5.36 eV, as in HSE06. The band gap in HSE06 is 5.26 eV, and without phonons nothing is absorbed between the two.", "The transition across r²SCAN's least direct gap, at the zone-boundary point k = (0.5, 0.5, −0.5), is allowed: its Kane energy 2|p|²/m is 1.10 eV, as a mean over polarisations. That is summed over the 3 transitions within about 0.03 eV of the lowest. Another strong transition lies only 0.07 eV higher, and isn't counted.", "The polarisations' onsets lie close together: their spread, from where one reaches 1 per μm to where all do, is 0.02 eV.", "Up to 12 eV, the mean ε₂, smoothed by 0.1 eV, has peaks of 2.9 at 6.7 eV, 3.6 at 8.2 eV and 4.3 at 10.6 eV.", "The onsets share the error of HSE06's gap. In our tests on crystals other than halides to which it gave 4 to 6 eV, HSE06 missed 14 measured band gaps by 0.4 eV on average, nearly always too narrow, and 28 edges of absorption by as much, either way."]}, "run_times": {"this_property": ["Our DFT code, HSE06 single point with band energies (12 atoms, 3×3×3 k-mesh, bands at 7 k-points): 57 s on 16 vCPUs (Intel Xeon).", "Our DFT code, r²SCAN single point with independent-particle optics (12 atoms, 100 k-points, 105 bands, k·p interpolation between the k-points): 93 s on 4 vCPUs (Intel Xeon).", "Our DFT code, r²SCAN single point with independent-particle optics (12 atoms, 100 k-points, 1 k-point for the optics, 39 empty bands): 35 s on 4 vCPUs (Intel Xeon).", "Together these used 24 vCPU-minutes."]}}